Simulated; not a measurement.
{"formula": "AlNbO4", "space_group": "C2/m", "property": "vacancy", "of": {"defect": "O vacancy", "site": ["O", "4i", 0.3651, 0, 0.8056], "charge": 0}, "method": {"name": "r²SCAN supercell, relaxed in a fixed cell", "program": "dft", "known_error": "In 25 pure metals the vacancy's energy was 0.3 eV from the measured one on average and up to 1.1 eV off, and O's in twelve oxides 0.8 eV and up to 1.9; no alloy or metallic compound was checked, and of magnetic compounds only two oxides, whose O vacancies were 0.3 and 0.9 eV too high."}, "notes": ["It is in a supercell of 96 atoms that repeats every 10.0 Å.", "In the compound the chemical potential of O is at most its element's, and wherever it is lower, the vacancy costs less by as much.", "Only the neutral defect was calculated, though in a crystal with a gap a charged one may cost less.", "An element's sites are numbered in the order in which the structure lists them.", "The remaining notes are on the crystal's structure and ground state.", "A crystal with this formula and space group has been made, but this one began from another, predicted structure, and needn't have the same arrangement of atoms.", "In a wide-gap oxide of Ti, V, Nb, Ta, Mo or W, the gap in r²SCAN is typically 0 to 15% below the measured edge of absorption, by our tests."], "caution": "The crystal's structure or ground state is in some doubt; see the notes after the results.", "structure": {"cell": {"a": 11.828, "b": 3.769, "c": 6.611, "beta": 105.91}, "sites": [["Al", "4i", 0.0994, 0, 0.1814], ["Nb", "4i", 0.1905, 0, 0.7521], ["O", "4i", 0.0624, 0, 0.8778], ["O", "4i", 0.1291, 0, 0.4748], ["O", "4i", 0.2659, 0, 0.1721], ["O", "4i", 0.3651, 0, 0.8056]], "relaxed_in": "r²SCAN", "starting_structure": "a calculated one from the Materials Project"}, "values": {"formation_energy_with_its_atom_put_in_its_element_eV": 6.15, "the_same_with_no_atom_moved_eV": 6.49, "element_as": "O₂ molecules", "change_of_net_moment_muB": 0.0}, "ground_state": {"method": "r²SCAN", "program": "dft", "energy_above_hull_meV_per_atom": 51, "magnetic_order": "none"}, "notes_on_the_results": {"notes": ["Of the sites that DFT relaxed, the cheapest is O4.", "Relaxing moves the nearest atoms: 2 Al by 0.20 Å outwards; 1 Nb by 0.03 Å outwards.", "The crystal's gap in r²SCAN is 3.55 eV, and the vacancy leaves 2.0 electrons in levels about 0.2 eV under the conduction band. In so small a cell, the vacancy's energy can lie 0.5 eV from a lone one's.", "A learned potential (PET-OMat) gave DFT its first guess, and found no other low minimum by pushing the atoms around this vacancy. Further sites were relaxed only with that potential, which puts O3, O2 and O1 higher, though it can misrank them.", "The remaining notes are on the crystal's structure and ground state.", "The crystal lies 51 meV per atom above another structure of this formula, one from the Materials Project in space group C2/m too but with its atoms arranged differently."]}, "run_times": {"this_property": ["The learned potential PET-OMat, relaxations of a supercell with a vacancy (95 atoms, 4 defect positions): 2.0 min on 16 vCPUs (Intel Xeon).", "r²SCAN relaxation in a fixed cell, 2 runs (9 k-points): 32 s (96 atoms, 6 steps) and 64 s (95 atoms, 10 steps) on 16 vCPUs (AMD EPYC).", "r²SCAN single point, 4 runs (95 atoms): from 18 s (9 k-points) to 59 s (9 k-points, spin-polarised) on 16 vCPUs (AMD EPYC), summing to 2.8 min.", "r²SCAN single point, 2 runs (12 atoms): 11 s (144 k-points) and 14 s (72 k-points) on 4 vCPUs (AMD EPYC).", "Together these used 1.7 vCPU-hours.", "Its runs, timed or not, include those on the perfect crystal, but not any shared ones behind its element's energy."]}}